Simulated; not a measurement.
{"formula": "Mg3InGa8", "space_group": "P3m1", "property": "relaxed structure and formation energy", "method": {"name": "r²SCAN", "program": "dft", "known_error": "On alloys and other crystals with few anions or none in our tests, it missed measured formation enthalpies by 0.05 eV per atom and volumes by 1.5% on average. Its competing phases and elements may have used any of our builds. Put on one zero, their energies agreed within 0.13 meV per atom in nine of ten, but about one magnetic run in fifty ended in another state."}, "notes": ["A learned potential took the relaxation's first steps, and DFT finished it. No distortion of lower symmetry was looked for, except any that an order of spins or orbitals brings, so the crystal may be unstable against one.", "The hull is built from a list of measured and predicted phases of these elements, in the same method. Most of those were relaxed by a learned potential and then loosely by DFT, which in a few left the potential's cell as it was.", "The states at the Fermi level are averaged over about 0.1 eV.", "A label such as Mg1 counts that element's sites, in the structure's order.", "The formation energy is relative to hcp Mg, tetragonal In and α-Ga.", "Our list of phases has no other structure of this formula, so none was compared."], "structure": {"cell": {"a": 5.726, "c": 8.068}, "sites": [["Mg", "1a", 0, 0, 0], ["Mg", "1a", 0, 0, 0.372], ["Mg", "1b", "1/3", "2/3", 0.5016], ["In", "1b", "1/3", "2/3", 0.8685], ["Ga", "1c", "2/3", "1/3", 0.4423], ["Ga", "1c", "2/3", "1/3", 0.9357], ["Ga", "3d", 0.4924, 0.5076, 0.1903], ["Ga", "3d", 0.8442, 0.1558, 0.6857]], "relaxed_in": "r²SCAN", "before_relaxation": {"source": "a calculated one from the Alexandria database", "space_group": "P3m1", "cell": {"a": 5.65, "c": 8.721}, "sites": [["Mg", "1a", 0, 0, 0], ["Mg", "1a", 0, 0, 0.3755], ["Mg", "1b", "1/3", "2/3", 0.5073], ["In", "1b", "1/3", "2/3", 0.8716], ["Ga", "1c", "2/3", "1/3", 0.4434], ["Ga", "1c", "2/3", "1/3", 0.9358], ["Ga", "3d", 0.4957, 0.5043, 0.1925], ["Ga", "3d", 0.8401, 0.1599, 0.6856]]}}, "values": {"formation_energy_eV_per_atom": 0.005, "energy_above_hull_meV_per_atom": 125, "cohesive_energy_eV_per_atom": 2.52, "band_gap_eV": 0.0, "states_at_fermi_level_per_eV_per_atom": 0.36, "unenhanced_sommerfeld_coefficient_mJ_per_K2_per_mol_of_atoms": 0.85, "density_g_per_cm3": 5.4, "volume_Å3_per_atom": 19.09, "magnetic_order": "none", "dimensions_of_bonding": 3, "is_polar": true, "nearest_neighbours_Å": {"Ga–Ga": 2.64, "Mg–In": 2.96, "Mg–Ga": 2.97}, "neighbours": {"Mg1": "12 Ga (3 at 2.97, 6 at 3.25 and 3 at 3.35 Å), 1 Mg at 3.00 Å and 3 In at 3.47 Å", "Mg2": "12 Ga (3 at 2.97, 6 at 3.22 and 3 at 3.35 Å) and 4 Mg (1 at 3.00 and 3 at 3.47 Å)", "Mg3": "1 In at 2.96 Å, 12 Ga (3 at 2.97, 6 at 3.23 and 3 at 3.34 Å) and 3 Mg at 3.47 Å", "In": "4 Mg (1 at 2.96 and 3 at 3.47 Å) and 12 Ga (3 at 3.04, 6 at 3.22 and 3 at 3.35 Å)", "Ga1": "6 Ga (3 at 2.64 and 3 at 2.67 Å) and 6 Mg (3 at 3.34 and 3 at 3.35 Å) [icosahedron]", "Ga2": "6 Ga at 2.68 Å, 3 Mg at 3.35 Å and 3 In at 3.35 Å [icosahedron]", "Ga3": "6 Ga at 2.67 to 2.99 Å, 5 Mg (1 at 2.97, 2 at 3.22 and 2 at 3.25 Å) and 1 In at 3.04 Å [icosahedron]", "Ga4": "6 Ga (1 at 2.64, 3 at 2.68 and 2 at 3.05 Å), 4 Mg (2 at 2.97 and 2 at 3.23 Å) and 2 In at 3.22 Å [icosahedron]"}, "lowest_mixture_of_other_formulas": [{"formula": "Mg2Ga5", "space_group": "I4/mmm", "share_of_atoms": 0.875, "formation_energy_eV_per_atom": -0.137, "structure_is_from": "the Materials Project"}, {"formula": "In", "share_of_atoms": 0.083}, {"formula": "Ga", "share_of_atoms": 0.042}], "energy_above_that_mixture_meV_per_atom": 125}, "notes_on_the_results": {"notes": ["No moments survive from a start with parallel spins."]}, "run_times": {"relaxation_and_ground_state": ["The learned potential PET-MAD, first guess at the structure, which DFT may not use (12 atoms): 15 s on 4 vCPUs (Intel Xeon).", "r²SCAN single point, 4 runs (12 atoms): from 13 s (144 k-points, light settings) to 44 s (144 k-points, spin-polarised, light settings) on 4 vCPUs (Intel Xeon), summing to 2.0 min.", "r²SCAN relaxation, 2 runs (12 atoms): 29 s (240 k-points, 7 steps) and 31 s (450 k-points, 5 steps) on 16 vCPUs (Intel Xeon).", "r²SCAN single point with band energies (12 atoms, 240 k-points, bands at 117 k-points): 10 s on 16 vCPUs (AMD EPYC).", "Together these used 28 vCPU-minutes."]}}